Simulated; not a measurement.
{"series": "N, at the vacancy that O117 leaves in a stack of amorphous Al₂O₃ on amorphous InGa₃Zn₂O₈, and in stacks made from the same glass, by the channel's share of In among In and Ga", "what_changes": "the channel's share of In among In and Ga, and with it the glass's own bonds and built-in field, as it rearranged when its cations were replaced. So a change between members is partly an accident of this small cell, and needn't have the sign of the mean over a film", "about": "These values are gathered from the members' own records, and the series may have further members that aren't given here. A pair of members is compared in the methods that have both. The methods disagree on it if two put it in opposite orders, each by more than any stated margin, and it's otherwise too close to tell if one is within that margin. Signs are counted likewise. A percentage is null where the mean size is within the margin. Agreement between methods doesn't show that they're right.", "quantities": [{"quantity": "the binding energy against the free atoms or radicals, in eV, with the Fermi level at mid-gap in the material that each member names", "methods_and_checks": [{"for": ["25%: a vacancy of O, with amorphous InGa₃Zn₂O₈"], "about": "Plane-wave PAW DFT, with waves that fade out about a cutoff of 510 eV and end at 561, the one k-point (¼, ¼, ¼) and 0.01 eV of Gaussian smearing. The meta-GGA r²SCAN and the screened hybrid HSE06 each relaxed all the atoms, at a fixed lattice. The learned potential PET-MAD proposed the forms. Each defect is in its lowest held charge, and a group such as OH is whole unless a note says otherwise. A layer's band edges are calculated apart, in the same functional on a k-mesh, and lined up by the potential at its inner atoms. They are the bulk material's, and lack a thin layer's confinement, though a monolayer's are those of the lone sheet. A crystal's have r²SCAN's shift from spin–orbit coupling, which nothing else has, and a glass's lie in the tails of its bands. Against 10 measured activation energies of H₂'s reaction with dangling bonds and of the H's loss, with zero-point terms, HSE06 was 0.35 eV off on average (16% of their size). That missed our marks, but beat predicting no change between like cases. The others' mean misses were: HISS 0.36 eV (17%), r²SCAN 0.39 eV (18%). At the Si and Ge of a channel, its barriers counted from H₂ in the gas were on average 0.33 eV too low (21%), and its energies to free an H atom 0.48 eV too high (18%). Some of the measured barriers count from H₂ dissolved in the oxide, which could move that first error by 0.1 eV (6%) either way. Those are all in Si, SiGe, SiC or SiO₂, and no other material's, passivant's or step's energy was checked. r²SCAN's anharmonic X–H stretches were on average 2.6% from 12 measured ones, some of them on free surfaces. That failed our check, as it did no better between like cases than predicting no change. Against 10 measured levels of dangling bonds at Si and SiC under SiO₂, HSE06 was 0.58 eV off on average (28% of the gap). That failed our check, as it did no better between like cases than predicting no change. On Si its +1/0 levels were on average 0.31 eV too low (28%), and its 0/−1 levels 0.13 eV too high (12%). On SiC those of a C adatom over a second-layer C, which may not be the measured centre, were 2.01 eV too high (62%). Against 46 measured levels of main-group defects in bulk crystals, placed in the middle of such stacks' channels, HSE06 gave a value for 43, and was 0.13 eV off on average (7% of the gap). That missed our marks, but beat predicting no change between like cases. Against 24 measured levels of transition metals placed likewise, HSE06 was 0.18 eV off on average (13% of the gap). That passed our check. Against 9 measured levels in insulators, which are less surely assigned, HSE06 gave a value for 7, and was 0.54 eV off on average (8% of the insulator's calculated gap), mostly too low. That missed our marks, but beat predicting no change between like cases. Against 36 measured valence offsets at insulators, HSE06 was 0.73 eV off on average (36% of their size), mostly too low. That missed our marks, but beat predicting no change between like cases. HSE06's isotropic hyperfine couplings were a median of 22% from 9 measured ones. That missed our marks, but beat predicting no change between like cases."}, {"for": ["50%: a vacancy of O, with amorphous InGaZnO₄"], "about": "Plane-wave PAW DFT, with waves that fade out about a cutoff of 510 eV and end at 561, the one k-point (¼, ¼, ¼) and 0.01 eV of Gaussian smearing. The meta-GGA r²SCAN and the screened hybrid HSE06 each relaxed all the atoms, at a fixed lattice. The learned potential PET-MAD proposed the forms. Each defect is in its lowest held charge, and a group such as OH is whole unless a note says otherwise. A layer's band edges are calculated apart, in the same functional on a k-mesh, and lined up by the potential at its inner atoms. They are the bulk material's, and lack a thin layer's confinement, though a monolayer's are those of the lone sheet. A crystal's have r²SCAN's shift from spin–orbit coupling, which nothing else has, and a glass's lie in the tails of its bands. Against 10 measured activation energies of H₂'s reaction with dangling bonds and of the H's loss, with zero-point terms, HSE06 was 0.35 eV off on average (16% of their size). That missed our marks, but beat predicting no change between like cases. The others' mean misses were: HISS 0.36 eV (17%), r²SCAN 0.39 eV (18%). At the Si and Ge of a channel, its barriers counted from H₂ in the gas were on average 0.33 eV too low (21%), and its energies to free an H atom 0.48 eV too high (18%). Some of the measured barriers count from H₂ dissolved in the oxide, which could move that first error by 0.1 eV (6%) either way. Those are all in Si, SiGe, SiC or SiO₂, and no other material's, passivant's or step's energy was checked. r²SCAN's anharmonic X–H stretches were on average 2.6% from 12 measured ones, some of them on free surfaces. That failed our check, as it did no better between like cases than predicting no change. Against 10 measured levels of dangling bonds at Si and SiC under SiO₂, HSE06 was 0.58 eV off on average (28% of the gap). That failed our check, as it did no better between like cases than predicting no change. On Si its +1/0 levels were on average 0.31 eV too low (28%), and its 0/−1 levels 0.13 eV too high (12%). On SiC those of a C adatom over a second-layer C, which may not be the measured centre, were 2.01 eV too high (62%). Against 46 measured levels of main-group defects in bulk crystals, placed in the middle of such stacks' channels, HSE06 gave a value for 43, and was 0.13 eV off on average (7% of the gap). That missed our marks, but beat predicting no change between like cases. Against 24 measured levels of transition metals placed likewise, HSE06 was 0.18 eV off on average (13% of the gap). That passed our check. Against 9 measured levels in insulators, which are less surely assigned, HSE06 gave a value for 7, and was 0.54 eV off on average (8% of the insulator's calculated gap), mostly too low. That missed our marks, but beat predicting no change between like cases. Against 36 measured valence offsets at insulators, HSE06 was 0.73 eV off on average (36% of their size), mostly too low. That missed our marks, but beat predicting no change between like cases. HSE06's isotropic hyperfine couplings were a median of 22% from 9 measured ones. That missed our marks, but beat predicting no change between like cases. For amorphous Al₂O₃ on amorphous InGaZnO₄, the HSE06 barrier for holes from amorphous InGaZnO₄ into amorphous Al₂O₃, as a mean over its interfaces, is 1.21 eV (127%) under one laboratory's measurement, and has the opposite sign, so which side's band edge is the higher is probably wrong here."}], "members": [{"member": "25%: a vacancy of O, with amorphous InGa₃Zn₂O₈", "note": "At mid-gap HSE06 has the charge +2 when bare, and +4 with the passivant. In HSE06's charge +5 the passivant has left the vacancy's neighbours, and bonds only to O83 and O225. The stack's own O83 lies within 1.2 Å of the vacant site, so that charge's energies and levels aren't those of an open vacancy. With the passivant: In HSE06 these atoms have left their sites in the clean stack, by up to 2.3 Å: in charge +5, O83; in charge +4, N271 and O83; in charge +3, +2 and +1, N271. The energies and levels of such a charge include that rearrangement. With the passivant: In HSE06's charge +5, +4 and +3 the stack has rebonded well beyond the defect, and an atom over 5 Å away has moved by over 1 Å. Its energy and levels include that rearrangement. With the passivant: In HSE06 the far atoms' potential fits the model of charge +5 and +4 poorly, so its correction is less sure.", "HSE06": 2.56}, {"member": "50%: a vacancy of O, with amorphous InGaZnO₄", "note": "At mid-gap HSE06 has the charge +2 when bare, and +4 with the passivant. In HSE06's charge +5 the passivated vacancy has moved or spread, by the test that the bare one has. Such a charge's energies and levels include that rearrangement. Bare: In r²SCAN charge +2 lies 1.22 eV lower, by its relaxation alone, once the defect has moved to a site nearby, which isn't counted here. With the passivant: In r²SCAN charge +3 lies 0.18 eV lower, by its relaxation alone, once the defect has moved to a site nearby, which isn't counted here. With the passivant: In HSE06 these atoms have left their sites in the clean stack, by up to 2.9 Å: in charge +5, N271 and O130; in charge +4 and +3, O130. The energies and levels of such a charge include that rearrangement. With the passivant: In charge +5 the atoms ended in different forms in HSE06 and r²SCAN, so part of their difference is one of structure. With the passivant: In HSE06's charge +5, +4 and −1 the stack has rebonded well beyond the defect, and an atom over 5 Å away has moved by over 1 Å. Its energy and levels include that rearrangement. ", "r²SCAN": 2.57}]}, {"quantity": "the energy that passivation takes up, in eV, with atoms exchanged with their elements and the Fermi level at mid-gap in the material that each member names", "methods_and_checks": [{"for": ["25%: a vacancy of O, with amorphous InGa₃Zn₂O₈"], "about": "Plane-wave PAW DFT, with waves that fade out about a cutoff of 510 eV and end at 561, the one k-point (¼, ¼, ¼) and 0.01 eV of Gaussian smearing. The meta-GGA r²SCAN and the screened hybrid HSE06 each relaxed all the atoms, at a fixed lattice. The learned potential PET-MAD proposed the forms. Each defect is in its lowest held charge, and a group such as OH is whole unless a note says otherwise. A layer's band edges are calculated apart, in the same functional on a k-mesh, and lined up by the potential at its inner atoms. They are the bulk material's, and lack a thin layer's confinement, though a monolayer's are those of the lone sheet. A crystal's have r²SCAN's shift from spin–orbit coupling, which nothing else has, and a glass's lie in the tails of its bands. Against 10 measured activation energies of H₂'s reaction with dangling bonds and of the H's loss, with zero-point terms, HSE06 was 0.35 eV off on average (16% of their size). That missed our marks, but beat predicting no change between like cases. The others' mean misses were: HISS 0.36 eV (17%), r²SCAN 0.39 eV (18%). At the Si and Ge of a channel, its barriers counted from H₂ in the gas were on average 0.33 eV too low (21%), and its energies to free an H atom 0.48 eV too high (18%). Some of the measured barriers count from H₂ dissolved in the oxide, which could move that first error by 0.1 eV (6%) either way. Those are all in Si, SiGe, SiC or SiO₂, and no other material's, passivant's or step's energy was checked. r²SCAN's anharmonic X–H stretches were on average 2.6% from 12 measured ones, some of them on free surfaces. That failed our check, as it did no better between like cases than predicting no change. Against 10 measured levels of dangling bonds at Si and SiC under SiO₂, HSE06 was 0.58 eV off on average (28% of the gap). That failed our check, as it did no better between like cases than predicting no change. On Si its +1/0 levels were on average 0.31 eV too low (28%), and its 0/−1 levels 0.13 eV too high (12%). On SiC those of a C adatom over a second-layer C, which may not be the measured centre, were 2.01 eV too high (62%). Against 46 measured levels of main-group defects in bulk crystals, placed in the middle of such stacks' channels, HSE06 gave a value for 43, and was 0.13 eV off on average (7% of the gap). That missed our marks, but beat predicting no change between like cases. Against 24 measured levels of transition metals placed likewise, HSE06 was 0.18 eV off on average (13% of the gap). That passed our check. Against 9 measured levels in insulators, which are less surely assigned, HSE06 gave a value for 7, and was 0.54 eV off on average (8% of the insulator's calculated gap), mostly too low. That missed our marks, but beat predicting no change between like cases. Against 36 measured valence offsets at insulators, HSE06 was 0.73 eV off on average (36% of their size), mostly too low. That missed our marks, but beat predicting no change between like cases. HSE06's isotropic hyperfine couplings were a median of 22% from 9 measured ones. That missed our marks, but beat predicting no change between like cases."}, {"for": ["50%: a vacancy of O, with amorphous InGaZnO₄"], "about": "Plane-wave PAW DFT, with waves that fade out about a cutoff of 510 eV and end at 561, the one k-point (¼, ¼, ¼) and 0.01 eV of Gaussian smearing. The meta-GGA r²SCAN and the screened hybrid HSE06 each relaxed all the atoms, at a fixed lattice. The learned potential PET-MAD proposed the forms. Each defect is in its lowest held charge, and a group such as OH is whole unless a note says otherwise. A layer's band edges are calculated apart, in the same functional on a k-mesh, and lined up by the potential at its inner atoms. They are the bulk material's, and lack a thin layer's confinement, though a monolayer's are those of the lone sheet. A crystal's have r²SCAN's shift from spin–orbit coupling, which nothing else has, and a glass's lie in the tails of its bands. Against 10 measured activation energies of H₂'s reaction with dangling bonds and of the H's loss, with zero-point terms, HSE06 was 0.35 eV off on average (16% of their size). That missed our marks, but beat predicting no change between like cases. The others' mean misses were: HISS 0.36 eV (17%), r²SCAN 0.39 eV (18%). At the Si and Ge of a channel, its barriers counted from H₂ in the gas were on average 0.33 eV too low (21%), and its energies to free an H atom 0.48 eV too high (18%). Some of the measured barriers count from H₂ dissolved in the oxide, which could move that first error by 0.1 eV (6%) either way. Those are all in Si, SiGe, SiC or SiO₂, and no other material's, passivant's or step's energy was checked. r²SCAN's anharmonic X–H stretches were on average 2.6% from 12 measured ones, some of them on free surfaces. That failed our check, as it did no better between like cases than predicting no change. Against 10 measured levels of dangling bonds at Si and SiC under SiO₂, HSE06 was 0.58 eV off on average (28% of the gap). That failed our check, as it did no better between like cases than predicting no change. On Si its +1/0 levels were on average 0.31 eV too low (28%), and its 0/−1 levels 0.13 eV too high (12%). On SiC those of a C adatom over a second-layer C, which may not be the measured centre, were 2.01 eV too high (62%). Against 46 measured levels of main-group defects in bulk crystals, placed in the middle of such stacks' channels, HSE06 gave a value for 43, and was 0.13 eV off on average (7% of the gap). That missed our marks, but beat predicting no change between like cases. Against 24 measured levels of transition metals placed likewise, HSE06 was 0.18 eV off on average (13% of the gap). That passed our check. Against 9 measured levels in insulators, which are less surely assigned, HSE06 gave a value for 7, and was 0.54 eV off on average (8% of the insulator's calculated gap), mostly too low. That missed our marks, but beat predicting no change between like cases. Against 36 measured valence offsets at insulators, HSE06 was 0.73 eV off on average (36% of their size), mostly too low. That missed our marks, but beat predicting no change between like cases. HSE06's isotropic hyperfine couplings were a median of 22% from 9 measured ones. That missed our marks, but beat predicting no change between like cases. For amorphous Al₂O₃ on amorphous InGaZnO₄, the HSE06 barrier for holes from amorphous InGaZnO₄ into amorphous Al₂O₃, as a mean over its interfaces, is 1.21 eV (127%) under one laboratory's measurement, and has the opposite sign, so which side's band edge is the higher is probably wrong here."}], "members": [{"member": "25%: a vacancy of O, with amorphous InGa₃Zn₂O₈", "note": "At mid-gap HSE06 has the charge +2 when bare, and +4 with the passivant. In HSE06's charge +5 the passivant has left the vacancy's neighbours, and bonds only to O83 and O225. The stack's own O83 lies within 1.2 Å of the vacant site, so that charge's energies and levels aren't those of an open vacancy. With the passivant: In HSE06 these atoms have left their sites in the clean stack, by up to 2.3 Å: in charge +5, O83; in charge +4, N271 and O83; in charge +3, +2 and +1, N271. The energies and levels of such a charge include that rearrangement. With the passivant: In HSE06's charge +5, +4 and +3 the stack has rebonded well beyond the defect, and an atom over 5 Å away has moved by over 1 Å. Its energy and levels include that rearrangement. With the passivant: In HSE06 the far atoms' potential fits the model of charge +5 and +4 poorly, so its correction is less sure.", "HSE06": 2.35}, {"member": "50%: a vacancy of O, with amorphous InGaZnO₄", "note": "At mid-gap HSE06 has the charge +2 when bare, and +4 with the passivant. In HSE06's charge +5 the passivated vacancy has moved or spread, by the test that the bare one has. Such a charge's energies and levels include that rearrangement. Bare: In r²SCAN charge +2 lies 1.22 eV lower, by its relaxation alone, once the defect has moved to a site nearby, which isn't counted here. With the passivant: In r²SCAN charge +3 lies 0.18 eV lower, by its relaxation alone, once the defect has moved to a site nearby, which isn't counted here. With the passivant: In HSE06 these atoms have left their sites in the clean stack, by up to 2.9 Å: in charge +5, N271 and O130; in charge +4 and +3, O130. The energies and levels of such a charge include that rearrangement. With the passivant: In charge +5 the atoms ended in different forms in HSE06 and r²SCAN, so part of their difference is one of structure. With the passivant: In HSE06's charge +5, +4 and −1 the stack has rebonded well beyond the defect, and an atom over 5 Å away has moved by over 1 Å. Its energy and levels include that rearrangement. ", "r²SCAN": 2.22}]}, {"quantity": "the level +5/+4 with the passivant, in eV over the valence edge of the material that each member names", "methods_and_checks": [{"for": ["25%: a vacancy of O, with amorphous InGa₃Zn₂O₈"], "about": "Plane-wave PAW DFT, with waves that fade out about a cutoff of 510 eV and end at 561, the one k-point (¼, ¼, ¼) and 0.01 eV of Gaussian smearing. The meta-GGA r²SCAN and the screened hybrid HSE06 each relaxed all the atoms, at a fixed lattice. The learned potential PET-MAD proposed the forms. Each defect is in its lowest held charge, and a group such as OH is whole unless a note says otherwise. A layer's band edges are calculated apart, in the same functional on a k-mesh, and lined up by the potential at its inner atoms. They are the bulk material's, and lack a thin layer's confinement, though a monolayer's are those of the lone sheet. A crystal's have r²SCAN's shift from spin–orbit coupling, which nothing else has, and a glass's lie in the tails of its bands. Against 10 measured activation energies of H₂'s reaction with dangling bonds and of the H's loss, with zero-point terms, HSE06 was 0.35 eV off on average (16% of their size). That missed our marks, but beat predicting no change between like cases. The others' mean misses were: HISS 0.36 eV (17%), r²SCAN 0.39 eV (18%). At the Si and Ge of a channel, its barriers counted from H₂ in the gas were on average 0.33 eV too low (21%), and its energies to free an H atom 0.48 eV too high (18%). Some of the measured barriers count from H₂ dissolved in the oxide, which could move that first error by 0.1 eV (6%) either way. Those are all in Si, SiGe, SiC or SiO₂, and no other material's, passivant's or step's energy was checked. r²SCAN's anharmonic X–H stretches were on average 2.6% from 12 measured ones, some of them on free surfaces. That failed our check, as it did no better between like cases than predicting no change. Against 10 measured levels of dangling bonds at Si and SiC under SiO₂, HSE06 was 0.58 eV off on average (28% of the gap). That failed our check, as it did no better between like cases than predicting no change. On Si its +1/0 levels were on average 0.31 eV too low (28%), and its 0/−1 levels 0.13 eV too high (12%). On SiC those of a C adatom over a second-layer C, which may not be the measured centre, were 2.01 eV too high (62%). Against 46 measured levels of main-group defects in bulk crystals, placed in the middle of such stacks' channels, HSE06 gave a value for 43, and was 0.13 eV off on average (7% of the gap). That missed our marks, but beat predicting no change between like cases. Against 24 measured levels of transition metals placed likewise, HSE06 was 0.18 eV off on average (13% of the gap). That passed our check. Against 9 measured levels in insulators, which are less surely assigned, HSE06 gave a value for 7, and was 0.54 eV off on average (8% of the insulator's calculated gap), mostly too low. That missed our marks, but beat predicting no change between like cases. Against 36 measured valence offsets at insulators, HSE06 was 0.73 eV off on average (36% of their size), mostly too low. That missed our marks, but beat predicting no change between like cases. HSE06's isotropic hyperfine couplings were a median of 22% from 9 measured ones. That missed our marks, but beat predicting no change between like cases."}, {"for": ["50%: a vacancy of O, with amorphous InGaZnO₄"], "about": "Plane-wave PAW DFT, with waves that fade out about a cutoff of 510 eV and end at 561, the one k-point (¼, ¼, ¼) and 0.01 eV of Gaussian smearing. The meta-GGA r²SCAN and the screened hybrid HSE06 each relaxed all the atoms, at a fixed lattice. The learned potential PET-MAD proposed the forms. Each defect is in its lowest held charge, and a group such as OH is whole unless a note says otherwise. A layer's band edges are calculated apart, in the same functional on a k-mesh, and lined up by the potential at its inner atoms. They are the bulk material's, and lack a thin layer's confinement, though a monolayer's are those of the lone sheet. A crystal's have r²SCAN's shift from spin–orbit coupling, which nothing else has, and a glass's lie in the tails of its bands. Against 10 measured activation energies of H₂'s reaction with dangling bonds and of the H's loss, with zero-point terms, HSE06 was 0.35 eV off on average (16% of their size). That missed our marks, but beat predicting no change between like cases. The others' mean misses were: HISS 0.36 eV (17%), r²SCAN 0.39 eV (18%). At the Si and Ge of a channel, its barriers counted from H₂ in the gas were on average 0.33 eV too low (21%), and its energies to free an H atom 0.48 eV too high (18%). Some of the measured barriers count from H₂ dissolved in the oxide, which could move that first error by 0.1 eV (6%) either way. Those are all in Si, SiGe, SiC or SiO₂, and no other material's, passivant's or step's energy was checked. r²SCAN's anharmonic X–H stretches were on average 2.6% from 12 measured ones, some of them on free surfaces. That failed our check, as it did no better between like cases than predicting no change. Against 10 measured levels of dangling bonds at Si and SiC under SiO₂, HSE06 was 0.58 eV off on average (28% of the gap). That failed our check, as it did no better between like cases than predicting no change. On Si its +1/0 levels were on average 0.31 eV too low (28%), and its 0/−1 levels 0.13 eV too high (12%). On SiC those of a C adatom over a second-layer C, which may not be the measured centre, were 2.01 eV too high (62%). Against 46 measured levels of main-group defects in bulk crystals, placed in the middle of such stacks' channels, HSE06 gave a value for 43, and was 0.13 eV off on average (7% of the gap). That missed our marks, but beat predicting no change between like cases. Against 24 measured levels of transition metals placed likewise, HSE06 was 0.18 eV off on average (13% of the gap). That passed our check. Against 9 measured levels in insulators, which are less surely assigned, HSE06 gave a value for 7, and was 0.54 eV off on average (8% of the insulator's calculated gap), mostly too low. That missed our marks, but beat predicting no change between like cases. Against 36 measured valence offsets at insulators, HSE06 was 0.73 eV off on average (36% of their size), mostly too low. That missed our marks, but beat predicting no change between like cases. HSE06's isotropic hyperfine couplings were a median of 22% from 9 measured ones. That missed our marks, but beat predicting no change between like cases. For amorphous Al₂O₃ on amorphous InGaZnO₄, the HSE06 barrier for holes from amorphous InGaZnO₄ into amorphous Al₂O₃, as a mean over its interfaces, is 1.21 eV (127%) under one laboratory's measurement, and has the opposite sign, so which side's band edge is the higher is probably wrong here."}], "members": [{"member": "25%: a vacancy of O, with amorphous InGa₃Zn₂O₈", "note": "In HSE06's charge +5 the passivant has left the vacancy's neighbours, and bonds only to O83 and O225. The stack's own O83 lies within 1.2 Å of the vacant site, so that charge's energies and levels aren't those of an open vacancy. With the passivant: In HSE06 these atoms have left their sites in the clean stack, by up to 2.3 Å: in charge +5, O83; in charge +4, N271 and O83; in charge +3, +2 and +1, N271. The energies and levels of such a charge include that rearrangement. With the passivant: In HSE06's charge +5, +4 and +3 the stack has rebonded well beyond the defect, and an atom over 5 Å away has moved by over 1 Å. Its energy and levels include that rearrangement. With the passivant: In HSE06 the far atoms' potential fits the model of charge +5 and +4 poorly, so its correction is less sure.", "HSE06": 0.9, "TASK": 0.1, "r²SCAN": -0.04}, {"member": "50%: a vacancy of O, with amorphous InGaZnO₄", "note": "In HSE06's charge +5 the passivated vacancy has moved or spread, by the test that the bare one has. Such a charge's energies and levels include that rearrangement. Bare: In r²SCAN charge +2 lies 1.22 eV lower, by its relaxation alone, once the defect has moved to a site nearby, which isn't counted here. With the passivant: In r²SCAN charge +3 lies 0.18 eV lower, by its relaxation alone, once the defect has moved to a site nearby, which isn't counted here. With the passivant: In HSE06 these atoms have left their sites in the clean stack, by up to 2.9 Å: in charge +5, N271 and O130; in charge +4 and +3, O130. The energies and levels of such a charge include that rearrangement. With the passivant: In charge +5 the atoms ended in different forms in HSE06 and r²SCAN, so part of their difference is one of structure. With the passivant: In HSE06's charge +5, +4 and −1 the stack has rebonded well beyond the defect, and an atom over 5 Å away has moved by over 1 Å. Its energy and levels include that rearrangement. "}]}, {"quantity": "the level +4/+3 with the passivant, in eV over the valence edge of the material that each member names", "methods_and_checks": [{"for": ["25%: a vacancy of O, with amorphous InGa₃Zn₂O₈"], "about": "Plane-wave PAW DFT, with waves that fade out about a cutoff of 510 eV and end at 561, the one k-point (¼, ¼, ¼) and 0.01 eV of Gaussian smearing. The meta-GGA r²SCAN and the screened hybrid HSE06 each relaxed all the atoms, at a fixed lattice. The learned potential PET-MAD proposed the forms. Each defect is in its lowest held charge, and a group such as OH is whole unless a note says otherwise. A layer's band edges are calculated apart, in the same functional on a k-mesh, and lined up by the potential at its inner atoms. They are the bulk material's, and lack a thin layer's confinement, though a monolayer's are those of the lone sheet. A crystal's have r²SCAN's shift from spin–orbit coupling, which nothing else has, and a glass's lie in the tails of its bands. Against 10 measured activation energies of H₂'s reaction with dangling bonds and of the H's loss, with zero-point terms, HSE06 was 0.35 eV off on average (16% of their size). That missed our marks, but beat predicting no change between like cases. The others' mean misses were: HISS 0.36 eV (17%), r²SCAN 0.39 eV (18%). At the Si and Ge of a channel, its barriers counted from H₂ in the gas were on average 0.33 eV too low (21%), and its energies to free an H atom 0.48 eV too high (18%). Some of the measured barriers count from H₂ dissolved in the oxide, which could move that first error by 0.1 eV (6%) either way. Those are all in Si, SiGe, SiC or SiO₂, and no other material's, passivant's or step's energy was checked. r²SCAN's anharmonic X–H stretches were on average 2.6% from 12 measured ones, some of them on free surfaces. That failed our check, as it did no better between like cases than predicting no change. Against 10 measured levels of dangling bonds at Si and SiC under SiO₂, HSE06 was 0.58 eV off on average (28% of the gap). That failed our check, as it did no better between like cases than predicting no change. On Si its +1/0 levels were on average 0.31 eV too low (28%), and its 0/−1 levels 0.13 eV too high (12%). On SiC those of a C adatom over a second-layer C, which may not be the measured centre, were 2.01 eV too high (62%). Against 46 measured levels of main-group defects in bulk crystals, placed in the middle of such stacks' channels, HSE06 gave a value for 43, and was 0.13 eV off on average (7% of the gap). That missed our marks, but beat predicting no change between like cases. Against 24 measured levels of transition metals placed likewise, HSE06 was 0.18 eV off on average (13% of the gap). That passed our check. Against 9 measured levels in insulators, which are less surely assigned, HSE06 gave a value for 7, and was 0.54 eV off on average (8% of the insulator's calculated gap), mostly too low. That missed our marks, but beat predicting no change between like cases. Against 36 measured valence offsets at insulators, HSE06 was 0.73 eV off on average (36% of their size), mostly too low. That missed our marks, but beat predicting no change between like cases. HSE06's isotropic hyperfine couplings were a median of 22% from 9 measured ones. That missed our marks, but beat predicting no change between like cases."}, {"for": ["50%: a vacancy of O, with amorphous InGaZnO₄"], "about": "Plane-wave PAW DFT, with waves that fade out about a cutoff of 510 eV and end at 561, the one k-point (¼, ¼, ¼) and 0.01 eV of Gaussian smearing. The meta-GGA r²SCAN and the screened hybrid HSE06 each relaxed all the atoms, at a fixed lattice. The learned potential PET-MAD proposed the forms. Each defect is in its lowest held charge, and a group such as OH is whole unless a note says otherwise. A layer's band edges are calculated apart, in the same functional on a k-mesh, and lined up by the potential at its inner atoms. They are the bulk material's, and lack a thin layer's confinement, though a monolayer's are those of the lone sheet. A crystal's have r²SCAN's shift from spin–orbit coupling, which nothing else has, and a glass's lie in the tails of its bands. Against 10 measured activation energies of H₂'s reaction with dangling bonds and of the H's loss, with zero-point terms, HSE06 was 0.35 eV off on average (16% of their size). That missed our marks, but beat predicting no change between like cases. The others' mean misses were: HISS 0.36 eV (17%), r²SCAN 0.39 eV (18%). At the Si and Ge of a channel, its barriers counted from H₂ in the gas were on average 0.33 eV too low (21%), and its energies to free an H atom 0.48 eV too high (18%). Some of the measured barriers count from H₂ dissolved in the oxide, which could move that first error by 0.1 eV (6%) either way. Those are all in Si, SiGe, SiC or SiO₂, and no other material's, passivant's or step's energy was checked. r²SCAN's anharmonic X–H stretches were on average 2.6% from 12 measured ones, some of them on free surfaces. That failed our check, as it did no better between like cases than predicting no change. Against 10 measured levels of dangling bonds at Si and SiC under SiO₂, HSE06 was 0.58 eV off on average (28% of the gap). That failed our check, as it did no better between like cases than predicting no change. On Si its +1/0 levels were on average 0.31 eV too low (28%), and its 0/−1 levels 0.13 eV too high (12%). On SiC those of a C adatom over a second-layer C, which may not be the measured centre, were 2.01 eV too high (62%). Against 46 measured levels of main-group defects in bulk crystals, placed in the middle of such stacks' channels, HSE06 gave a value for 43, and was 0.13 eV off on average (7% of the gap). That missed our marks, but beat predicting no change between like cases. Against 24 measured levels of transition metals placed likewise, HSE06 was 0.18 eV off on average (13% of the gap). That passed our check. Against 9 measured levels in insulators, which are less surely assigned, HSE06 gave a value for 7, and was 0.54 eV off on average (8% of the insulator's calculated gap), mostly too low. That missed our marks, but beat predicting no change between like cases. Against 36 measured valence offsets at insulators, HSE06 was 0.73 eV off on average (36% of their size), mostly too low. That missed our marks, but beat predicting no change between like cases. HSE06's isotropic hyperfine couplings were a median of 22% from 9 measured ones. That missed our marks, but beat predicting no change between like cases. For amorphous Al₂O₃ on amorphous InGaZnO₄, the HSE06 barrier for holes from amorphous InGaZnO₄ into amorphous Al₂O₃, as a mean over its interfaces, is 1.21 eV (127%) under one laboratory's measurement, and has the opposite sign, so which side's band edge is the higher is probably wrong here."}], "members": [{"member": "25%: a vacancy of O, with amorphous InGa₃Zn₂O₈", "note": "In HSE06's charge +5 the passivant has left the vacancy's neighbours, and bonds only to O83 and O225. The stack's own O83 lies within 1.2 Å of the vacant site, so that charge's energies and levels aren't those of an open vacancy. With the passivant: In HSE06 these atoms have left their sites in the clean stack, by up to 2.3 Å: in charge +5, O83; in charge +4, N271 and O83; in charge +3, +2 and +1, N271. The energies and levels of such a charge include that rearrangement. With the passivant: In HSE06's charge +5, +4 and +3 the stack has rebonded well beyond the defect, and an atom over 5 Å away has moved by over 1 Å. Its energy and levels include that rearrangement. With the passivant: In HSE06 the far atoms' potential fits the model of charge +5 and +4 poorly, so its correction is less sure.", "r²SCAN": 0.39}, {"member": "50%: a vacancy of O, with amorphous InGaZnO₄", "note": "In HSE06 these two charges are never the lowest together. In HSE06's charge +5 the passivated vacancy has moved or spread, by the test that the bare one has. Such a charge's energies and levels include that rearrangement. Bare: In r²SCAN charge +2 lies 1.22 eV lower, by its relaxation alone, once the defect has moved to a site nearby, which isn't counted here. With the passivant: In r²SCAN charge +3 lies 0.18 eV lower, by its relaxation alone, once the defect has moved to a site nearby, which isn't counted here. With the passivant: In HSE06 these atoms have left their sites in the clean stack, by up to 2.9 Å: in charge +5, N271 and O130; in charge +4 and +3, O130. The energies and levels of such a charge include that rearrangement. With the passivant: In charge +5 the atoms ended in different forms in HSE06 and r²SCAN, so part of their difference is one of structure. With the passivant: In HSE06's charge +5, +4 and −1 the stack has rebonded well beyond the defect, and an atom over 5 Å away has moved by over 1 Å. Its energy and levels include that rearrangement. ", "TASK": 0.02}]}, {"quantity": "the level +3/+2 with the passivant, in eV over the valence edge of the material that each member names", "methods_and_checks": [{"for": ["25%: a vacancy of O, with amorphous InGa₃Zn₂O₈"], "about": "Plane-wave PAW DFT, with waves that fade out about a cutoff of 510 eV and end at 561, the one k-point (¼, ¼, ¼) and 0.01 eV of Gaussian smearing. The meta-GGA r²SCAN and the screened hybrid HSE06 each relaxed all the atoms, at a fixed lattice. The learned potential PET-MAD proposed the forms. Each defect is in its lowest held charge, and a group such as OH is whole unless a note says otherwise. A layer's band edges are calculated apart, in the same functional on a k-mesh, and lined up by the potential at its inner atoms. They are the bulk material's, and lack a thin layer's confinement, though a monolayer's are those of the lone sheet. A crystal's have r²SCAN's shift from spin–orbit coupling, which nothing else has, and a glass's lie in the tails of its bands. Against 10 measured activation energies of H₂'s reaction with dangling bonds and of the H's loss, with zero-point terms, HSE06 was 0.35 eV off on average (16% of their size). That missed our marks, but beat predicting no change between like cases. The others' mean misses were: HISS 0.36 eV (17%), r²SCAN 0.39 eV (18%). At the Si and Ge of a channel, its barriers counted from H₂ in the gas were on average 0.33 eV too low (21%), and its energies to free an H atom 0.48 eV too high (18%). Some of the measured barriers count from H₂ dissolved in the oxide, which could move that first error by 0.1 eV (6%) either way. Those are all in Si, SiGe, SiC or SiO₂, and no other material's, passivant's or step's energy was checked. r²SCAN's anharmonic X–H stretches were on average 2.6% from 12 measured ones, some of them on free surfaces. That failed our check, as it did no better between like cases than predicting no change. Against 10 measured levels of dangling bonds at Si and SiC under SiO₂, HSE06 was 0.58 eV off on average (28% of the gap). That failed our check, as it did no better between like cases than predicting no change. On Si its +1/0 levels were on average 0.31 eV too low (28%), and its 0/−1 levels 0.13 eV too high (12%). On SiC those of a C adatom over a second-layer C, which may not be the measured centre, were 2.01 eV too high (62%). Against 46 measured levels of main-group defects in bulk crystals, placed in the middle of such stacks' channels, HSE06 gave a value for 43, and was 0.13 eV off on average (7% of the gap). That missed our marks, but beat predicting no change between like cases. Against 24 measured levels of transition metals placed likewise, HSE06 was 0.18 eV off on average (13% of the gap). That passed our check. Against 9 measured levels in insulators, which are less surely assigned, HSE06 gave a value for 7, and was 0.54 eV off on average (8% of the insulator's calculated gap), mostly too low. That missed our marks, but beat predicting no change between like cases. Against 36 measured valence offsets at insulators, HSE06 was 0.73 eV off on average (36% of their size), mostly too low. That missed our marks, but beat predicting no change between like cases. HSE06's isotropic hyperfine couplings were a median of 22% from 9 measured ones. That missed our marks, but beat predicting no change between like cases."}, {"for": ["50%: a vacancy of O, with amorphous InGaZnO₄"], "about": "Plane-wave PAW DFT, with waves that fade out about a cutoff of 510 eV and end at 561, the one k-point (¼, ¼, ¼) and 0.01 eV of Gaussian smearing. The meta-GGA r²SCAN and the screened hybrid HSE06 each relaxed all the atoms, at a fixed lattice. The learned potential PET-MAD proposed the forms. Each defect is in its lowest held charge, and a group such as OH is whole unless a note says otherwise. A layer's band edges are calculated apart, in the same functional on a k-mesh, and lined up by the potential at its inner atoms. They are the bulk material's, and lack a thin layer's confinement, though a monolayer's are those of the lone sheet. A crystal's have r²SCAN's shift from spin–orbit coupling, which nothing else has, and a glass's lie in the tails of its bands. Against 10 measured activation energies of H₂'s reaction with dangling bonds and of the H's loss, with zero-point terms, HSE06 was 0.35 eV off on average (16% of their size). That missed our marks, but beat predicting no change between like cases. The others' mean misses were: HISS 0.36 eV (17%), r²SCAN 0.39 eV (18%). At the Si and Ge of a channel, its barriers counted from H₂ in the gas were on average 0.33 eV too low (21%), and its energies to free an H atom 0.48 eV too high (18%). Some of the measured barriers count from H₂ dissolved in the oxide, which could move that first error by 0.1 eV (6%) either way. Those are all in Si, SiGe, SiC or SiO₂, and no other material's, passivant's or step's energy was checked. r²SCAN's anharmonic X–H stretches were on average 2.6% from 12 measured ones, some of them on free surfaces. That failed our check, as it did no better between like cases than predicting no change. Against 10 measured levels of dangling bonds at Si and SiC under SiO₂, HSE06 was 0.58 eV off on average (28% of the gap). That failed our check, as it did no better between like cases than predicting no change. On Si its +1/0 levels were on average 0.31 eV too low (28%), and its 0/−1 levels 0.13 eV too high (12%). On SiC those of a C adatom over a second-layer C, which may not be the measured centre, were 2.01 eV too high (62%). Against 46 measured levels of main-group defects in bulk crystals, placed in the middle of such stacks' channels, HSE06 gave a value for 43, and was 0.13 eV off on average (7% of the gap). That missed our marks, but beat predicting no change between like cases. Against 24 measured levels of transition metals placed likewise, HSE06 was 0.18 eV off on average (13% of the gap). That passed our check. Against 9 measured levels in insulators, which are less surely assigned, HSE06 gave a value for 7, and was 0.54 eV off on average (8% of the insulator's calculated gap), mostly too low. That missed our marks, but beat predicting no change between like cases. Against 36 measured valence offsets at insulators, HSE06 was 0.73 eV off on average (36% of their size), mostly too low. That missed our marks, but beat predicting no change between like cases. HSE06's isotropic hyperfine couplings were a median of 22% from 9 measured ones. That missed our marks, but beat predicting no change between like cases. For amorphous Al₂O₃ on amorphous InGaZnO₄, the HSE06 barrier for holes from amorphous InGaZnO₄ into amorphous Al₂O₃, as a mean over its interfaces, is 1.21 eV (127%) under one laboratory's measurement, and has the opposite sign, so which side's band edge is the higher is probably wrong here."}], "members": [{"member": "25%: a vacancy of O, with amorphous InGa₃Zn₂O₈", "note": "In HSE06's charge +5 the passivant has left the vacancy's neighbours, and bonds only to O83 and O225. The stack's own O83 lies within 1.2 Å of the vacant site, so that charge's energies and levels aren't those of an open vacancy. With the passivant: In HSE06 these atoms have left their sites in the clean stack, by up to 2.3 Å: in charge +5, O83; in charge +4, N271 and O83; in charge +3, +2 and +1, N271. The energies and levels of such a charge include that rearrangement. With the passivant: In HSE06's charge +5, +4 and +3 the stack has rebonded well beyond the defect, and an atom over 5 Å away has moved by over 1 Å. Its energy and levels include that rearrangement. With the passivant: In HSE06 the far atoms' potential fits the model of charge +5 and +4 poorly, so its correction is less sure.", "HSE06": 1.74, "HISS": 2.33, "r²SCAN": 0.87}, {"member": "50%: a vacancy of O, with amorphous InGaZnO₄", "note": "In HSE06 these two charges are never the lowest together. In HSE06's charge +5 the passivated vacancy has moved or spread, by the test that the bare one has. Such a charge's energies and levels include that rearrangement. Bare: In r²SCAN charge +2 lies 1.22 eV lower, by its relaxation alone, once the defect has moved to a site nearby, which isn't counted here. With the passivant: In r²SCAN charge +3 lies 0.18 eV lower, by its relaxation alone, once the defect has moved to a site nearby, which isn't counted here. With the passivant: In HSE06 these atoms have left their sites in the clean stack, by up to 2.9 Å: in charge +5, N271 and O130; in charge +4 and +3, O130. The energies and levels of such a charge include that rearrangement. With the passivant: In charge +5 the atoms ended in different forms in HSE06 and r²SCAN, so part of their difference is one of structure. With the passivant: In HSE06's charge +5, +4 and −1 the stack has rebonded well beyond the defect, and an atom over 5 Å away has moved by over 1 Å. Its energy and levels include that rearrangement. ", "HSE06": 1.34, "HISS": 1.9, "TASK": 0.6, "r²SCAN": 0.36}]}, {"quantity": "the level +2/+1 with the passivant, in eV over the valence edge of the material that each member names", "methods_and_checks": [{"for": ["25%: a vacancy of O, with amorphous InGa₃Zn₂O₈"], "about": "Plane-wave PAW DFT, with waves that fade out about a cutoff of 510 eV and end at 561, the one k-point (¼, ¼, ¼) and 0.01 eV of Gaussian smearing. The meta-GGA r²SCAN and the screened hybrid HSE06 each relaxed all the atoms, at a fixed lattice. The learned potential PET-MAD proposed the forms. Each defect is in its lowest held charge, and a group such as OH is whole unless a note says otherwise. A layer's band edges are calculated apart, in the same functional on a k-mesh, and lined up by the potential at its inner atoms. They are the bulk material's, and lack a thin layer's confinement, though a monolayer's are those of the lone sheet. A crystal's have r²SCAN's shift from spin–orbit coupling, which nothing else has, and a glass's lie in the tails of its bands. Against 10 measured activation energies of H₂'s reaction with dangling bonds and of the H's loss, with zero-point terms, HSE06 was 0.35 eV off on average (16% of their size). That missed our marks, but beat predicting no change between like cases. The others' mean misses were: HISS 0.36 eV (17%), r²SCAN 0.39 eV (18%). At the Si and Ge of a channel, its barriers counted from H₂ in the gas were on average 0.33 eV too low (21%), and its energies to free an H atom 0.48 eV too high (18%). Some of the measured barriers count from H₂ dissolved in the oxide, which could move that first error by 0.1 eV (6%) either way. Those are all in Si, SiGe, SiC or SiO₂, and no other material's, passivant's or step's energy was checked. r²SCAN's anharmonic X–H stretches were on average 2.6% from 12 measured ones, some of them on free surfaces. That failed our check, as it did no better between like cases than predicting no change. Against 10 measured levels of dangling bonds at Si and SiC under SiO₂, HSE06 was 0.58 eV off on average (28% of the gap). That failed our check, as it did no better between like cases than predicting no change. On Si its +1/0 levels were on average 0.31 eV too low (28%), and its 0/−1 levels 0.13 eV too high (12%). On SiC those of a C adatom over a second-layer C, which may not be the measured centre, were 2.01 eV too high (62%). Against 46 measured levels of main-group defects in bulk crystals, placed in the middle of such stacks' channels, HSE06 gave a value for 43, and was 0.13 eV off on average (7% of the gap). That missed our marks, but beat predicting no change between like cases. Against 24 measured levels of transition metals placed likewise, HSE06 was 0.18 eV off on average (13% of the gap). That passed our check. Against 9 measured levels in insulators, which are less surely assigned, HSE06 gave a value for 7, and was 0.54 eV off on average (8% of the insulator's calculated gap), mostly too low. That missed our marks, but beat predicting no change between like cases. Against 36 measured valence offsets at insulators, HSE06 was 0.73 eV off on average (36% of their size), mostly too low. That missed our marks, but beat predicting no change between like cases. HSE06's isotropic hyperfine couplings were a median of 22% from 9 measured ones. That missed our marks, but beat predicting no change between like cases."}, {"for": ["50%: a vacancy of O, with amorphous InGaZnO₄"], "about": "Plane-wave PAW DFT, with waves that fade out about a cutoff of 510 eV and end at 561, the one k-point (¼, ¼, ¼) and 0.01 eV of Gaussian smearing. The meta-GGA r²SCAN and the screened hybrid HSE06 each relaxed all the atoms, at a fixed lattice. The learned potential PET-MAD proposed the forms. Each defect is in its lowest held charge, and a group such as OH is whole unless a note says otherwise. A layer's band edges are calculated apart, in the same functional on a k-mesh, and lined up by the potential at its inner atoms. They are the bulk material's, and lack a thin layer's confinement, though a monolayer's are those of the lone sheet. A crystal's have r²SCAN's shift from spin–orbit coupling, which nothing else has, and a glass's lie in the tails of its bands. Against 10 measured activation energies of H₂'s reaction with dangling bonds and of the H's loss, with zero-point terms, HSE06 was 0.35 eV off on average (16% of their size). That missed our marks, but beat predicting no change between like cases. The others' mean misses were: HISS 0.36 eV (17%), r²SCAN 0.39 eV (18%). At the Si and Ge of a channel, its barriers counted from H₂ in the gas were on average 0.33 eV too low (21%), and its energies to free an H atom 0.48 eV too high (18%). Some of the measured barriers count from H₂ dissolved in the oxide, which could move that first error by 0.1 eV (6%) either way. Those are all in Si, SiGe, SiC or SiO₂, and no other material's, passivant's or step's energy was checked. r²SCAN's anharmonic X–H stretches were on average 2.6% from 12 measured ones, some of them on free surfaces. That failed our check, as it did no better between like cases than predicting no change. Against 10 measured levels of dangling bonds at Si and SiC under SiO₂, HSE06 was 0.58 eV off on average (28% of the gap). That failed our check, as it did no better between like cases than predicting no change. On Si its +1/0 levels were on average 0.31 eV too low (28%), and its 0/−1 levels 0.13 eV too high (12%). On SiC those of a C adatom over a second-layer C, which may not be the measured centre, were 2.01 eV too high (62%). Against 46 measured levels of main-group defects in bulk crystals, placed in the middle of such stacks' channels, HSE06 gave a value for 43, and was 0.13 eV off on average (7% of the gap). That missed our marks, but beat predicting no change between like cases. Against 24 measured levels of transition metals placed likewise, HSE06 was 0.18 eV off on average (13% of the gap). That passed our check. Against 9 measured levels in insulators, which are less surely assigned, HSE06 gave a value for 7, and was 0.54 eV off on average (8% of the insulator's calculated gap), mostly too low. That missed our marks, but beat predicting no change between like cases. Against 36 measured valence offsets at insulators, HSE06 was 0.73 eV off on average (36% of their size), mostly too low. That missed our marks, but beat predicting no change between like cases. HSE06's isotropic hyperfine couplings were a median of 22% from 9 measured ones. That missed our marks, but beat predicting no change between like cases. For amorphous Al₂O₃ on amorphous InGaZnO₄, the HSE06 barrier for holes from amorphous InGaZnO₄ into amorphous Al₂O₃, as a mean over its interfaces, is 1.21 eV (127%) under one laboratory's measurement, and has the opposite sign, so which side's band edge is the higher is probably wrong here."}], "members": [{"member": "25%: a vacancy of O, with amorphous InGa₃Zn₂O₈", "note": "In HSE06 these two charges are never the lowest together. In HSE06's charge +5 the passivant has left the vacancy's neighbours, and bonds only to O83 and O225. The stack's own O83 lies within 1.2 Å of the vacant site, so that charge's energies and levels aren't those of an open vacancy. With the passivant: In HSE06 these atoms have left their sites in the clean stack, by up to 2.3 Å: in charge +5, O83; in charge +4, N271 and O83; in charge +3, +2 and +1, N271. The energies and levels of such a charge include that rearrangement. With the passivant: In HSE06's charge +5, +4 and +3 the stack has rebonded well beyond the defect, and an atom over 5 Å away has moved by over 1 Å. Its energy and levels include that rearrangement. With the passivant: In HSE06 the far atoms' potential fits the model of charge +5 and +4 poorly, so its correction is less sure.", "HSE06": 2.34, "HISS": 3.02, "TASK": 1.36, "r²SCAN": 1.4}, {"member": "50%: a vacancy of O, with amorphous InGaZnO₄", "note": "In HSE06's charge +5 the passivated vacancy has moved or spread, by the test that the bare one has. Such a charge's energies and levels include that rearrangement. Bare: In r²SCAN charge +2 lies 1.22 eV lower, by its relaxation alone, once the defect has moved to a site nearby, which isn't counted here. With the passivant: In r²SCAN charge +3 lies 0.18 eV lower, by its relaxation alone, once the defect has moved to a site nearby, which isn't counted here. With the passivant: In HSE06 these atoms have left their sites in the clean stack, by up to 2.9 Å: in charge +5, N271 and O130; in charge +4 and +3, O130. The energies and levels of such a charge include that rearrangement. With the passivant: In charge +5 the atoms ended in different forms in HSE06 and r²SCAN, so part of their difference is one of structure. With the passivant: In HSE06's charge +5, +4 and −1 the stack has rebonded well beyond the defect, and an atom over 5 Å away has moved by over 1 Å. Its energy and levels include that rearrangement. ", "HSE06": 1.81, "HISS": 2.46, "TASK": 0.82, "r²SCAN": 0.87}], "agreement": {"margin": 0.05, "HISS against HSE06": {"on_each_member's_sign": {"agree": 2, "disagree": 0}, "on_each_pair's_order": {"agree": 1, "disagree": 0}, "mean_difference": 0.665, "mean_absolute_difference_as_percent_of_the_mean_size": 32.0, "mean_absolute_difference_in_changes_between_members_as_percent_of_their_mean_size": 5.7}, "TASK against HSE06": {"on_each_member's_sign": {"agree": 2, "disagree": 0}, "on_each_pair's_order": {"agree": 1, "disagree": 0}, "mean_difference": -0.985, "mean_absolute_difference_as_percent_of_the_mean_size": 47.5, "mean_absolute_difference_in_changes_between_members_as_percent_of_their_mean_size": 1.9}, "r²SCAN against HSE06": {"on_each_member's_sign": {"agree": 2, "disagree": 0}, "on_each_pair's_order": {"agree": 1, "disagree": 0}, "mean_difference": -0.94, "mean_absolute_difference_as_percent_of_the_mean_size": 45.3, "mean_absolute_difference_in_changes_between_members_as_percent_of_their_mean_size": 0.0}}}, {"quantity": "the level +1/0 with the passivant, in eV over the valence edge of the material that each member names", "methods_and_checks": [{"for": ["25%: a vacancy of O, with amorphous InGa₃Zn₂O₈"], "about": "Plane-wave PAW DFT, with waves that fade out about a cutoff of 510 eV and end at 561, the one k-point (¼, ¼, ¼) and 0.01 eV of Gaussian smearing. The meta-GGA r²SCAN and the screened hybrid HSE06 each relaxed all the atoms, at a fixed lattice. The learned potential PET-MAD proposed the forms. Each defect is in its lowest held charge, and a group such as OH is whole unless a note says otherwise. A layer's band edges are calculated apart, in the same functional on a k-mesh, and lined up by the potential at its inner atoms. They are the bulk material's, and lack a thin layer's confinement, though a monolayer's are those of the lone sheet. A crystal's have r²SCAN's shift from spin–orbit coupling, which nothing else has, and a glass's lie in the tails of its bands. Against 10 measured activation energies of H₂'s reaction with dangling bonds and of the H's loss, with zero-point terms, HSE06 was 0.35 eV off on average (16% of their size). That missed our marks, but beat predicting no change between like cases. The others' mean misses were: HISS 0.36 eV (17%), r²SCAN 0.39 eV (18%). At the Si and Ge of a channel, its barriers counted from H₂ in the gas were on average 0.33 eV too low (21%), and its energies to free an H atom 0.48 eV too high (18%). Some of the measured barriers count from H₂ dissolved in the oxide, which could move that first error by 0.1 eV (6%) either way. Those are all in Si, SiGe, SiC or SiO₂, and no other material's, passivant's or step's energy was checked. r²SCAN's anharmonic X–H stretches were on average 2.6% from 12 measured ones, some of them on free surfaces. That failed our check, as it did no better between like cases than predicting no change. Against 10 measured levels of dangling bonds at Si and SiC under SiO₂, HSE06 was 0.58 eV off on average (28% of the gap). That failed our check, as it did no better between like cases than predicting no change. On Si its +1/0 levels were on average 0.31 eV too low (28%), and its 0/−1 levels 0.13 eV too high (12%). On SiC those of a C adatom over a second-layer C, which may not be the measured centre, were 2.01 eV too high (62%). Against 46 measured levels of main-group defects in bulk crystals, placed in the middle of such stacks' channels, HSE06 gave a value for 43, and was 0.13 eV off on average (7% of the gap). That missed our marks, but beat predicting no change between like cases. Against 24 measured levels of transition metals placed likewise, HSE06 was 0.18 eV off on average (13% of the gap). That passed our check. Against 9 measured levels in insulators, which are less surely assigned, HSE06 gave a value for 7, and was 0.54 eV off on average (8% of the insulator's calculated gap), mostly too low. That missed our marks, but beat predicting no change between like cases. Against 36 measured valence offsets at insulators, HSE06 was 0.73 eV off on average (36% of their size), mostly too low. That missed our marks, but beat predicting no change between like cases. HSE06's isotropic hyperfine couplings were a median of 22% from 9 measured ones. That missed our marks, but beat predicting no change between like cases."}, {"for": ["50%: a vacancy of O, with amorphous InGaZnO₄"], "about": "Plane-wave PAW DFT, with waves that fade out about a cutoff of 510 eV and end at 561, the one k-point (¼, ¼, ¼) and 0.01 eV of Gaussian smearing. The meta-GGA r²SCAN and the screened hybrid HSE06 each relaxed all the atoms, at a fixed lattice. The learned potential PET-MAD proposed the forms. Each defect is in its lowest held charge, and a group such as OH is whole unless a note says otherwise. A layer's band edges are calculated apart, in the same functional on a k-mesh, and lined up by the potential at its inner atoms. They are the bulk material's, and lack a thin layer's confinement, though a monolayer's are those of the lone sheet. A crystal's have r²SCAN's shift from spin–orbit coupling, which nothing else has, and a glass's lie in the tails of its bands. Against 10 measured activation energies of H₂'s reaction with dangling bonds and of the H's loss, with zero-point terms, HSE06 was 0.35 eV off on average (16% of their size). That missed our marks, but beat predicting no change between like cases. The others' mean misses were: HISS 0.36 eV (17%), r²SCAN 0.39 eV (18%). At the Si and Ge of a channel, its barriers counted from H₂ in the gas were on average 0.33 eV too low (21%), and its energies to free an H atom 0.48 eV too high (18%). Some of the measured barriers count from H₂ dissolved in the oxide, which could move that first error by 0.1 eV (6%) either way. Those are all in Si, SiGe, SiC or SiO₂, and no other material's, passivant's or step's energy was checked. r²SCAN's anharmonic X–H stretches were on average 2.6% from 12 measured ones, some of them on free surfaces. That failed our check, as it did no better between like cases than predicting no change. Against 10 measured levels of dangling bonds at Si and SiC under SiO₂, HSE06 was 0.58 eV off on average (28% of the gap). That failed our check, as it did no better between like cases than predicting no change. On Si its +1/0 levels were on average 0.31 eV too low (28%), and its 0/−1 levels 0.13 eV too high (12%). On SiC those of a C adatom over a second-layer C, which may not be the measured centre, were 2.01 eV too high (62%). Against 46 measured levels of main-group defects in bulk crystals, placed in the middle of such stacks' channels, HSE06 gave a value for 43, and was 0.13 eV off on average (7% of the gap). That missed our marks, but beat predicting no change between like cases. Against 24 measured levels of transition metals placed likewise, HSE06 was 0.18 eV off on average (13% of the gap). That passed our check. Against 9 measured levels in insulators, which are less surely assigned, HSE06 gave a value for 7, and was 0.54 eV off on average (8% of the insulator's calculated gap), mostly too low. That missed our marks, but beat predicting no change between like cases. Against 36 measured valence offsets at insulators, HSE06 was 0.73 eV off on average (36% of their size), mostly too low. That missed our marks, but beat predicting no change between like cases. HSE06's isotropic hyperfine couplings were a median of 22% from 9 measured ones. That missed our marks, but beat predicting no change between like cases. For amorphous Al₂O₃ on amorphous InGaZnO₄, the HSE06 barrier for holes from amorphous InGaZnO₄ into amorphous Al₂O₃, as a mean over its interfaces, is 1.21 eV (127%) under one laboratory's measurement, and has the opposite sign, so which side's band edge is the higher is probably wrong here."}], "members": [{"member": "25%: a vacancy of O, with amorphous InGa₃Zn₂O₈", "note": "In HSE06 these two charges are never the lowest together. In HSE06's charge +5 the passivant has left the vacancy's neighbours, and bonds only to O83 and O225. The stack's own O83 lies within 1.2 Å of the vacant site, so that charge's energies and levels aren't those of an open vacancy. With the passivant: In HSE06 these atoms have left their sites in the clean stack, by up to 2.3 Å: in charge +5, O83; in charge +4, N271 and O83; in charge +3, +2 and +1, N271. The energies and levels of such a charge include that rearrangement. With the passivant: In HSE06's charge +5, +4 and +3 the stack has rebonded well beyond the defect, and an atom over 5 Å away has moved by over 1 Å. Its energy and levels include that rearrangement. With the passivant: In HSE06 the far atoms' potential fits the model of charge +5 and +4 poorly, so its correction is less sure.", "r²SCAN": 1.27}, {"member": "50%: a vacancy of O, with amorphous InGaZnO₄", "note": "In HSE06 these two charges are never the lowest together. In HSE06's charge +5 the passivated vacancy has moved or spread, by the test that the bare one has. Such a charge's energies and levels include that rearrangement. Bare: In r²SCAN charge +2 lies 1.22 eV lower, by its relaxation alone, once the defect has moved to a site nearby, which isn't counted here. With the passivant: In r²SCAN charge +3 lies 0.18 eV lower, by its relaxation alone, once the defect has moved to a site nearby, which isn't counted here. With the passivant: In HSE06 these atoms have left their sites in the clean stack, by up to 2.9 Å: in charge +5, N271 and O130; in charge +4 and +3, O130. The energies and levels of such a charge include that rearrangement. With the passivant: In charge +5 the atoms ended in different forms in HSE06 and r²SCAN, so part of their difference is one of structure. With the passivant: In HSE06's charge +5, +4 and −1 the stack has rebonded well beyond the defect, and an atom over 5 Å away has moved by over 1 Å. Its energy and levels include that rearrangement. ", "HISS": 2.87, "TASK": 1.0, "r²SCAN": 1.25}]}, {"quantity": "the level 0/−1 with the passivant, in eV over the valence edge of the material that each member names", "methods_and_checks": [{"for": ["25%: a vacancy of O, with amorphous InGa₃Zn₂O₈"], "about": "Plane-wave PAW DFT, with waves that fade out about a cutoff of 510 eV and end at 561, the one k-point (¼, ¼, ¼) and 0.01 eV of Gaussian smearing. The meta-GGA r²SCAN and the screened hybrid HSE06 each relaxed all the atoms, at a fixed lattice. The learned potential PET-MAD proposed the forms. Each defect is in its lowest held charge, and a group such as OH is whole unless a note says otherwise. A layer's band edges are calculated apart, in the same functional on a k-mesh, and lined up by the potential at its inner atoms. They are the bulk material's, and lack a thin layer's confinement, though a monolayer's are those of the lone sheet. A crystal's have r²SCAN's shift from spin–orbit coupling, which nothing else has, and a glass's lie in the tails of its bands. Against 10 measured activation energies of H₂'s reaction with dangling bonds and of the H's loss, with zero-point terms, HSE06 was 0.35 eV off on average (16% of their size). That missed our marks, but beat predicting no change between like cases. The others' mean misses were: HISS 0.36 eV (17%), r²SCAN 0.39 eV (18%). At the Si and Ge of a channel, its barriers counted from H₂ in the gas were on average 0.33 eV too low (21%), and its energies to free an H atom 0.48 eV too high (18%). Some of the measured barriers count from H₂ dissolved in the oxide, which could move that first error by 0.1 eV (6%) either way. Those are all in Si, SiGe, SiC or SiO₂, and no other material's, passivant's or step's energy was checked. r²SCAN's anharmonic X–H stretches were on average 2.6% from 12 measured ones, some of them on free surfaces. That failed our check, as it did no better between like cases than predicting no change. Against 10 measured levels of dangling bonds at Si and SiC under SiO₂, HSE06 was 0.58 eV off on average (28% of the gap). That failed our check, as it did no better between like cases than predicting no change. On Si its +1/0 levels were on average 0.31 eV too low (28%), and its 0/−1 levels 0.13 eV too high (12%). On SiC those of a C adatom over a second-layer C, which may not be the measured centre, were 2.01 eV too high (62%). Against 46 measured levels of main-group defects in bulk crystals, placed in the middle of such stacks' channels, HSE06 gave a value for 43, and was 0.13 eV off on average (7% of the gap). That missed our marks, but beat predicting no change between like cases. Against 24 measured levels of transition metals placed likewise, HSE06 was 0.18 eV off on average (13% of the gap). That passed our check. Against 9 measured levels in insulators, which are less surely assigned, HSE06 gave a value for 7, and was 0.54 eV off on average (8% of the insulator's calculated gap), mostly too low. That missed our marks, but beat predicting no change between like cases. Against 36 measured valence offsets at insulators, HSE06 was 0.73 eV off on average (36% of their size), mostly too low. That missed our marks, but beat predicting no change between like cases. HSE06's isotropic hyperfine couplings were a median of 22% from 9 measured ones. That missed our marks, but beat predicting no change between like cases."}, {"for": ["50%: a vacancy of O, with amorphous InGaZnO₄"], "about": "Plane-wave PAW DFT, with waves that fade out about a cutoff of 510 eV and end at 561, the one k-point (¼, ¼, ¼) and 0.01 eV of Gaussian smearing. The meta-GGA r²SCAN and the screened hybrid HSE06 each relaxed all the atoms, at a fixed lattice. The learned potential PET-MAD proposed the forms. Each defect is in its lowest held charge, and a group such as OH is whole unless a note says otherwise. A layer's band edges are calculated apart, in the same functional on a k-mesh, and lined up by the potential at its inner atoms. They are the bulk material's, and lack a thin layer's confinement, though a monolayer's are those of the lone sheet. A crystal's have r²SCAN's shift from spin–orbit coupling, which nothing else has, and a glass's lie in the tails of its bands. Against 10 measured activation energies of H₂'s reaction with dangling bonds and of the H's loss, with zero-point terms, HSE06 was 0.35 eV off on average (16% of their size). That missed our marks, but beat predicting no change between like cases. The others' mean misses were: HISS 0.36 eV (17%), r²SCAN 0.39 eV (18%). At the Si and Ge of a channel, its barriers counted from H₂ in the gas were on average 0.33 eV too low (21%), and its energies to free an H atom 0.48 eV too high (18%). Some of the measured barriers count from H₂ dissolved in the oxide, which could move that first error by 0.1 eV (6%) either way. Those are all in Si, SiGe, SiC or SiO₂, and no other material's, passivant's or step's energy was checked. r²SCAN's anharmonic X–H stretches were on average 2.6% from 12 measured ones, some of them on free surfaces. That failed our check, as it did no better between like cases than predicting no change. Against 10 measured levels of dangling bonds at Si and SiC under SiO₂, HSE06 was 0.58 eV off on average (28% of the gap). That failed our check, as it did no better between like cases than predicting no change. On Si its +1/0 levels were on average 0.31 eV too low (28%), and its 0/−1 levels 0.13 eV too high (12%). On SiC those of a C adatom over a second-layer C, which may not be the measured centre, were 2.01 eV too high (62%). Against 46 measured levels of main-group defects in bulk crystals, placed in the middle of such stacks' channels, HSE06 gave a value for 43, and was 0.13 eV off on average (7% of the gap). That missed our marks, but beat predicting no change between like cases. Against 24 measured levels of transition metals placed likewise, HSE06 was 0.18 eV off on average (13% of the gap). That passed our check. Against 9 measured levels in insulators, which are less surely assigned, HSE06 gave a value for 7, and was 0.54 eV off on average (8% of the insulator's calculated gap), mostly too low. That missed our marks, but beat predicting no change between like cases. Against 36 measured valence offsets at insulators, HSE06 was 0.73 eV off on average (36% of their size), mostly too low. That missed our marks, but beat predicting no change between like cases. HSE06's isotropic hyperfine couplings were a median of 22% from 9 measured ones. That missed our marks, but beat predicting no change between like cases. For amorphous Al₂O₃ on amorphous InGaZnO₄, the HSE06 barrier for holes from amorphous InGaZnO₄ into amorphous Al₂O₃, as a mean over its interfaces, is 1.21 eV (127%) under one laboratory's measurement, and has the opposite sign, so which side's band edge is the higher is probably wrong here."}], "members": [{"member": "25%: a vacancy of O, with amorphous InGa₃Zn₂O₈", "note": "In HSE06 these two charges are never the lowest together. In HSE06's charge +5 the passivant has left the vacancy's neighbours, and bonds only to O83 and O225. The stack's own O83 lies within 1.2 Å of the vacant site, so that charge's energies and levels aren't those of an open vacancy. With the passivant: In HSE06 these atoms have left their sites in the clean stack, by up to 2.3 Å: in charge +5, O83; in charge +4, N271 and O83; in charge +3, +2 and +1, N271. The energies and levels of such a charge include that rearrangement. With the passivant: In HSE06's charge +5, +4 and +3 the stack has rebonded well beyond the defect, and an atom over 5 Å away has moved by over 1 Å. Its energy and levels include that rearrangement. With the passivant: In HSE06 the far atoms' potential fits the model of charge +5 and +4 poorly, so its correction is less sure.", "HSE06": 1.7, "TASK": 0.66, "r²SCAN": 0.82}, {"member": "50%: a vacancy of O, with amorphous InGaZnO₄", "note": "In HSE06 these two charges are never the lowest together. In HSE06's charge +5 the passivated vacancy has moved or spread, by the test that the bare one has. Such a charge's energies and levels include that rearrangement. Bare: In r²SCAN charge +2 lies 1.22 eV lower, by its relaxation alone, once the defect has moved to a site nearby, which isn't counted here. With the passivant: In r²SCAN charge +3 lies 0.18 eV lower, by its relaxation alone, once the defect has moved to a site nearby, which isn't counted here. With the passivant: In HSE06 these atoms have left their sites in the clean stack, by up to 2.9 Å: in charge +5, N271 and O130; in charge +4 and +3, O130. The energies and levels of such a charge include that rearrangement. With the passivant: In charge +5 the atoms ended in different forms in HSE06 and r²SCAN, so part of their difference is one of structure. With the passivant: In HSE06's charge +5, +4 and −1 the stack has rebonded well beyond the defect, and an atom over 5 Å away has moved by over 1 Å. Its energy and levels include that rearrangement. "}]}]}